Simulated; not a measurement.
{"material": "amorphous Al₂Mg₂O₅ on monolayer MoTe₂", "family": "amorphous insulators on monolayer channels", "design": {"channel": "MoTe2", "host": "Al", "guest": "Mg", "share": 0.5, "nitrogen": 0}, "what": "one periodic stack of amorphous Al₂Mg₂O₅ and monolayer MoTe₂, with two interfaces", "formula": "Al38Mg38Mo12H8O99Te24", "method": "A stack is periodic, with one perfect trigonal prismatic sheet of 12 formula units between the two faces of a film of the insulator. The film was melted and quenched alone by the learned potential PET-MAD, with every mass set to 25 u, and four hydrogens on each face, which extra anions balance (two H₂O in an oxide). Restraints kept it within 21 Å, the anions apart, and each hydrogen on an anion near its face. That potential, with D3's dispersion, laid the sheet on the film and set the stack's height. Then r²SCAN+rVV10 relaxed its atoms for up to about eight steps at Γ, and r²SCAN at one other k-point lined up the sheet and the film's middle by the potentials at their atoms. The insulator's edges are medians over 6 cells of the glass alone, which PET-MAD quenched and r²SCAN relaxed. They are from PBE0 with 1/ε∞ of exact exchange, in one snapshot of PET-MAD's zero-point and 300 K vibrations. The sheet is cut from the 2H crystal, as r²SCAN+rVV10 relaxes that. Its edges are the free sheet's in HSE06, each moved as spin–orbit coupling moves r²SCAN's. The code is our DFT code, but for the crystal, the spin–orbit shifts and the glass's ε∞, which are VASP's.", "check_against_measurements": {"summary": "This method failed its check, against 20 barriers for holes by photoemission on MoS₂ and WS₂ of one or more layers. A change of insulator was 1.31 eV off (root mean square), where 0.5 was allowed and predicting no change gives 1.28. The values were 1.0 eV off, and the worst, one each of TiO₂ and ZnO, 2.5 eV. Three changes of channel on silica were 0.95 eV off, against 0.57. Six conduction edges by internal photoemission were from 0.4 eV too low to 1.4 eV too high. These figures are from before hydrogen was tethered to the anions in the melt. The channel's gap, which the barrier for electrons subtracts, is unchecked, as are the density, the permittivity and the bonds.", "properties": {}}, "caveats": ["The barriers rest on the dipoles of the film's faces, which the potential and the assumed amount of hydrogen set, and the standard errors leave that out. The potential feels no long-range field, and nothing keeps a film unpolarised. So a stack's barriers are for the film's middle, between faces whose own can differ by 2 eV. An insulator that is grown on a sheet may meet it quite differently, and its screening of the sheet's gap isn't included.", "A stack has a gap if r²SCAN gives it over 0.3 eV at its one k-point. The others are averaged in, and the mean is unsound if they are the majority.", "By our own rule, a cell is partly crystallised if its cations' strongest Bragg peak is over half a perfect crystal's. Glassy ones have 0.15 to 0.4 of it, and some lie between.", "The hybrid's gaps of these glasses can miss those of real films by about 2 eV either way. Silica's is 9.9 eV against a measured 8.9 (Afanas'ev and Stesmans, 2000).", "The quick quench leaves defects in some films, such as molecules of water, or silicon with under four anions."], "this_stack": {"electron_barrier_ev": 1.914, "hole_barrier_ev": 3.306, "r2scan_gap_at_one_k_point_ev": 1.49}, "mean_of_all_stacks": {"electron_barrier_ev": 2.152, "hole_barrier_ev": 3.067, "percent_with_a_gap": 100.0}, "partly_crystallised": false, "strongest_bragg_peak_of_the_cations": 0.15, "closest_pair_across_without_hydrogen": {"atoms": "Te–Mg", "angstrom": 2.79}, "hydrogens_on_no_anion": 0, "oxygens_with_two_or_more_hydrogens": 0, "quench_ps": 15.0, "structure_from_learned_potential": {"lattice_angstrom": [[12.271, 0.0, 0.0], [-6.135, 10.627, 0.0], [0.0, 0.0, 26.226]], "sites_fractional": [["Mo", 0.1493, 0.6682, 0.076], ["Te", 0.8183, 0.3363, 0.0078], ["Te", 0.819, 0.3372, 0.1444], ["Mo", 0.3188, 0.0039, 0.0778], ["Te", 0.984, 0.6719, 0.007], ["Te", 0.985, 0.6684, 0.1455], ["Mo", 0.1519, 0.1694, 0.0767], ["Te", 0.8182, 0.8353, 0.0125], ["Te", 0.8188, 0.8371, 0.1453], ["Mo", 0.3197, 0.5036, 0.076], ["Te", 0.9854, 0.1691, 0.0077], ["Te", 0.9857, 0.1704, 0.1451], ["Mo", 0.4867, 0.8358, 0.0771], ["Te", 0.1525, 0.5028, 0.0074], ["Te", 0.1522, 0.503, 0.1441], ["Mo", 0.4856, 0.3371, 0.076], ["Te", 0.1537, 0.0032, 0.0089], ["Te", 0.1537, 0.005, 0.1464], ["Mo", 0.649, 0.6667, 0.0777], ["Te", 0.3181, 0.3354, 0.0075], ["Te", 0.3191, 0.3367, 0.1445], ["Mo", 0.8193, 0.0058, 0.077], ["Te", 0.4866, 0.6702, 0.0074], ["Te", 0.4842, 0.6686, 0.1456], ["Mo", 0.6524, 0.1695, 0.0762], ["Te", 0.3188, 0.8368, 0.0103], ["Te", 0.3167, 0.8338, 0.1444], ["Mo", 0.8181, 0.5044, 0.076], ["Te", 0.4847, 0.1686, 0.0082], ["Te", 0.4864, 0.1715, 0.1444], ["Mo", 0.9891, 0.8377, 0.0784], ["Te", 0.6507, 0.5033, 0.0076], ["Te", 0.6514, 0.5011, 0.1452], ["Mo", 0.9854, 0.336, 0.0759], ["Te", 0.6516, 0.0023, 0.0078], ["Te", 0.6524, 0.0035, 0.1449], ["O", 0.5093, 0.6367, 0.3445], ["O", 0.8568, 0.985, 0.7126], ["Mg", 0.0475, 0.6419, 0.4461], ["Mg", 0.9067, 0.7881, 0.9116], ["O", 0.5664, 0.0338, 0.4287], ["O", 0.626, 0.9244, 0.7791], ["Mg", 0.4135, 0.1069, 0.694], ["Mg", 0.6846, 0.1672, 0.7179], ["Al", 0.9212, 0.7888, 0.5153], ["O", 0.0911, 0.065, 0.7573], ["Al", 0.673, 0.1296, 0.4803], ["Al", 0.3309, 0.3942, 0.8432], ["O", 0.2258, 0.5973, 0.425], ["Al", 0.5504, 0.4282, 0.811], ["O", 0.39, 0.7899, 0.5018], ["Mg", 0.1244, 0.5144, 0.8403], ["Al", 0.1477, 0.8215, 0.6941], ["O", 0.7834, 0.8068, 0.5214], ["O", 0.0237, 0.2794, 0.2706], ["O", 0.6025, 0.508, 0.5125], ["O", 0.8253, 0.3529, 0.7209], ["O", 0.3147, 0.9745, 0.8291], ["O", 0.7778, 0.1538, 0.6518], ["Mg", 0.4747, 0.8938, 0.7431], ["Al", 0.9468, 0.552, 0.5407], ["Al", 0.4528, 0.439, 0.4849], ["O", 0.9617, 0.3583, 0.8397], ["O", 0.4492, 0.5549, 0.6478], ["O", 0.3871, 0.8365, 0.892], ["O", 0.598, 0.7679, 0.4432], ["Mg", 0.6949, 0.6378, 0.6899], ["O", 0.8654, 0.6369, 0.5458], ["O", 0.6804, 0.5815, 0.818], ["Al", 0.2499, 0.7095, 0.3771], ["Al", 0.5907, 0.1794, 0.3884], ["Mg", 0.4045, 0.0303, 0.5502], ["O", 0.0934, 0.829, 0.7552], ["O", 0.0992, 0.6544, 0.5179], ["O", 0.0135, 0.1271, 0.3625], ["O", 0.0067, 0.1488, 0.6384], ["Al", 0.3562, 0.3996, 0.669], ["O", 0.5738, 0.2586, 0.2758], ["O", 0.5816, 0.2078, 0.6567], ["O", 0.6667, 0.9722, 0.5077], ["O", 0.9989, 0.2423, 0.7354], ["O", 0.6012, 0.1602, 0.5355], ["Mg", 0.0526, 0.6488, 0.7703], ["O", 0.3711, 0.7794, 0.7968], ["O", 0.0247, 0.9094, 0.3663], ["Mg", 0.8897, 0.2857, 0.3092], ["Mg", 0.3831, 0.6236, 0.7954], ["O", 0.5599, 0.0599, 0.3363], ["O", 0.8073, 0.9438, 0.6059], ["Al", 0.405, 0.4797, 0.3662], ["O", 0.1339, 0.6844, 0.8398], ["O", 0.4891, 0.4584, 0.8718], ["O", 0.6843, 0.9134, 0.3571], ["Mg", 0.1948, 0.0639, 0.5125], ["Mg", 0.9935, 0.0447, 0.5777], ["O", 0.3372, 0.1448, 0.7536], ["O", 0.8627, 0.9729, 0.4407], ["Al", 0.7304, 0.8844, 0.4765], ["O", 0.5144, 0.0659, 0.7418], ["Mg", 0.1669, 0.9272, 0.6018], ["O", 0.8694, 0.022, 0.8141], ["Al", 0.7386, 0.0487, 0.8151], ["O", 0.5912, 0.6955, 0.7226], ["O", 0.4739, 0.0015, 0.2348], ["O", 0.8679, 0.5603, 0.7715], ["Al", 0.7248, 0.3814, 0.2976], ["O", 0.4313, 0.3187, 0.6453], ["Mg", 0.3646, 0.8497, 0.6348], ["O", 0.0661, 0.4877, 0.7652], ["O", 0.0423, 0.9227, 0.5461], ["O", 0.5501, 0.7458, 0.5664], ["O", 0.295, 0.9373, 0.6724], ["Mg", 0.3772, 0.9033, 0.4452], ["O", 0.3145, 0.573, 0.7245], ["Mg", 0.192, 0.9917, 0.7886], ["Al", 0.6075, 0.6305, 0.8662], ["O", 0.706, 0.6627, 0.6126], ["Mg", 0.8285, 0.3854, 0.4165], ["O", 0.4415, 0.1664, 0.3829], ["O", 0.9457, 0.7331, 0.8496], ["O", 0.2492, 0.4099, 0.3495], ["O", 0.7441, 0.1672, 0.2652], ["O", 0.5295, 0.6964, 0.8388], ["O", 0.2042, 0.8009, 0.4147], ["Al", 0.1648, 0.5482, 0.7121], ["Mg", 0.9818, 0.8974, 0.717], ["Mg", 0.3952, 0.5714, 0.5807], ["Al", 0.8473, 0.0555, 0.6554], ["O", 0.9061, 0.4633, 0.4838], ["Mg", 0.809, 0.9376, 0.8835], ["Mg", 0.8895, 0.3531, 0.6532], ["O", 0.9717, 0.9675, 0.9092], ["O", 0.8326, 0.2003, 0.4621], ["O", 0.0481, 0.8556, 0.6571], ["O", 0.1528, 0.6394, 0.3261], ["Mg", 0.6015, 0.319, 0.5111], ["O", 0.7574, 0.7359, 0.3627], ["O", 0.2349, 0.1655, 0.3198], ["Mg", 0.4606, 0.1299, 0.7968], ["Al", 0.2487, 0.7257, 0.5412], ["Al", 0.5814, 0.1184, 0.2745], ["O", 0.7801, 0.1859, 0.7835], ["Mg", 0.1457, 0.4276, 0.3991], ["O", 0.2295, 0.2339, 0.8332], ["O", 0.2577, 0.6181, 0.5857], ["Al", 0.9975, 0.5276, 0.3367], ["Al", 0.929, 0.3256, 0.7705], ["Mg", 0.9517, 0.1538, 0.4309], ["Al", 0.3648, 0.1538, 0.4391], ["O", 0.4567, 0.8055, 0.6794], ["O", 0.9616, 0.4789, 0.5963], ["O", 0.0838, 0.4241, 0.6636], ["Al", 0.7037, 0.5582, 0.5651], ["O", 0.493, 0.4157, 0.341], ["Al", 0.6291, 0.7577, 0.3784], ["O", 0.7386, 0.7515, 0.8966], ["Mg", 0.5282, 0.8491, 0.8493], ["O", 0.2635, 0.8524, 0.575], ["O", 0.7229, 0.3026, 0.3545], ["O", 0.143, 0.6753, 0.6978], ["O", 0.5042, 0.9546, 0.5882], ["O", 0.9792, 0.3904, 0.372], ["O", 0.4256, 0.2823, 0.4807], ["Mg", 0.1278, 0.9005, 0.4242], ["O", 0.7286, 0.5273, 0.284], ["Mg", 0.144, 0.2613, 0.312], ["Mg", 0.4201, 0.244, 0.32], ["Mg", 0.7188, 0.8432, 0.7553], ["Al", 0.2634, 0.2332, 0.7672], ["Al", 0.1264, 0.0754, 0.3663], ["Mg", 0.2974, 0.2514, 0.5877], ["Al", 0.5307, 0.8685, 0.5423], ["O", 0.6743, 0.4651, 0.6937], ["Mg", 0.63, 0.5792, 0.3229], ["O", 0.2327, 0.3528, 0.6237], ["O", 0.4114, 0.3993, 0.7807], ["Al", 0.9642, 0.0925, 0.7606], ["O", 0.0777, 0.3731, 0.5503], ["Mg", 0.9027, 0.7263, 0.3854], ["O", 0.9738, 0.7674, 0.4563], ["O", 0.0971, 0.3121, 0.4582], ["Mg", 0.635, 0.1244, 0.6056], ["Al", 0.589, 0.3522, 0.6447], ["O", 0.3346, 0.0223, 0.4789], ["O", 0.1977, 0.0874, 0.429], ["Al", 0.1106, 0.481, 0.598], ["O", 0.8273, 0.762, 0.7475], ["Al", 0.837, 0.6723, 0.7972], ["Al", 0.7082, 0.7916, 0.5825], ["O", 0.6103, 0.3324, 0.7893], ["Mg", 0.8703, 0.9414, 0.3674], ["Al", 0.7415, 0.4251, 0.7458], ["O", 0.4172, 0.506, 0.4336], ["O", 0.6864, 0.9936, 0.8767], ["O", 0.8895, 0.4436, 0.2862], ["Al", 0.1078, 0.284, 0.6742], ["O", 0.2364, 0.304, 0.7135], ["Al", 0.4581, 0.6688, 0.6909], ["O", 0.4172, 0.8095, 0.3859], ["O", 0.1415, 0.1785, 0.5385], ["O", 0.665, 0.4063, 0.5853], ["O", 0.3383, 0.4284, 0.5304], ["O", 0.9283, 0.5796, 0.3838], ["Al", 0.2863, 0.8209, 0.839], ["Mg", 0.408, 0.669, 0.4437], ["O", 0.2969, 0.0952, 0.5763], ["Al", 0.5649, 0.9447, 0.3728], ["Al", 0.1721, 0.3261, 0.5177], ["O", 0.6556, 0.265, 0.448], ["O", 0.2682, 0.4924, 0.8423], ["Mg", 0.9671, 0.3455, 0.4935], ["H", 0.4277, 0.918, 0.2485], ["H", 0.8091, 0.5821, 0.2687], ["H", 0.7702, 0.1428, 0.2348], ["H", 0.0556, 0.3438, 0.2449], ["H", 0.0171, 0.7148, 0.8493], ["H", 0.4013, 0.8983, 0.9174], ["H", 0.0462, 0.036, 0.8945], ["H", 0.9027, 0.2995, 0.8635]]}, "structure_after_r2scan": {"lattice_angstrom": [[12.271, 0.0, 0.0], [-6.135, 10.627, 0.0], [0.0, 0.0, 26.226]], "sites_fractional": [["Mo", 0.1063, 0.7294, 0.0762], ["Te", 0.7714, 0.3978, 0.0094], ["Te", 0.7737, 0.3982, 0.1447], ["Mo", 0.2736, 0.0693, 0.0786], ["Te", 0.9385, 0.7316, 0.0099], ["Te", 0.9412, 0.733, 0.1449], ["Mo", 0.1057, 0.2305, 0.0774], ["Te", 0.7736, 0.8986, 0.0085], ["Te", 0.7742, 0.9028, 0.1438], ["Mo", 0.274, 0.5692, 0.0773], ["Te", 0.9444, 0.2349, 0.0065], ["Te", 0.9387, 0.2316, 0.1445], ["Mo", 0.4432, 0.897, 0.0762], ["Te", 0.1091, 0.5661, 0.0072], ["Te", 0.1059, 0.566, 0.1461], ["Mo", 0.4429, 0.3972, 0.0784], ["Te", 0.1098, 0.0682, 0.0085], ["Te", 0.1058, 0.0662, 0.1474], ["Mo", 0.6051, 0.7299, 0.0772], ["Te", 0.2759, 0.4, 0.0099], ["Te", 0.2733, 0.3998, 0.1455], ["Mo", 0.7758, 0.07, 0.074], ["Te", 0.4414, 0.7306, 0.0077], ["Te", 0.4416, 0.7336, 0.1467], ["Mo", 0.6031, 0.2297, 0.0772], ["Te", 0.2746, 0.9027, 0.0103], ["Te", 0.2742, 0.897, 0.1443], ["Mo", 0.7701, 0.5661, 0.0773], ["Te", 0.4392, 0.2314, 0.0086], ["Te", 0.4409, 0.2307, 0.148], ["Mo", 0.9441, 0.9022, 0.0768], ["Te", 0.6035, 0.5635, 0.0085], ["Te", 0.6061, 0.5656, 0.147], ["Mo", 0.9437, 0.4001, 0.0762], ["Te", 0.6048, 0.0665, 0.0068], ["Te", 0.6092, 0.0643, 0.1427], ["O", 0.5188, 0.626, 0.3437], ["O", 0.8627, 0.9704, 0.713], ["Mg", 0.0564, 0.6306, 0.4459], ["Mg", 0.9205, 0.7792, 0.9071], ["O", 0.5774, 0.024, 0.428], ["O", 0.6322, 0.9093, 0.7803], ["Mg", 0.4227, 0.0927, 0.6949], ["Mg", 0.6938, 0.1513, 0.7189], ["Al", 0.9301, 0.7759, 0.515], ["O", 0.0977, 0.05, 0.7575], ["Al", 0.6842, 0.118, 0.4801], ["Al", 0.3404, 0.3808, 0.8434], ["O", 0.2375, 0.5852, 0.4245], ["Al", 0.5606, 0.4172, 0.8112], ["O", 0.3997, 0.7781, 0.5021], ["Mg", 0.1343, 0.5004, 0.8394], ["Al", 0.1557, 0.8065, 0.6933], ["O", 0.7927, 0.7944, 0.5212], ["O", 0.0334, 0.2694, 0.271], ["O", 0.6134, 0.4946, 0.5121], ["O", 0.8329, 0.3367, 0.7215], ["O", 0.3214, 0.9599, 0.8299], ["O", 0.7874, 0.1406, 0.652], ["Mg", 0.4813, 0.8799, 0.7447], ["Al", 0.9572, 0.5402, 0.5407], ["Al", 0.4636, 0.427, 0.4846], ["O", 0.9728, 0.343, 0.84], ["O", 0.4569, 0.5431, 0.6478], ["O", 0.3885, 0.8216, 0.8951], ["O", 0.6082, 0.7561, 0.4424], ["Mg", 0.6994, 0.623, 0.6901], ["O", 0.8752, 0.6248, 0.5457], ["O", 0.6911, 0.5708, 0.8186], ["Al", 0.26, 0.6978, 0.3771], ["Al", 0.601, 0.169, 0.3884], ["Mg", 0.4147, 0.019, 0.5503], ["O", 0.1014, 0.8144, 0.7542], ["O", 0.109, 0.6446, 0.5177], ["O", 0.0238, 0.1152, 0.362], ["O", 0.0158, 0.1339, 0.6388], ["Al", 0.3648, 0.3868, 0.6685], ["O", 0.5853, 0.2532, 0.2758], ["O", 0.5899, 0.1939, 0.6569], ["O", 0.676, 0.9602, 0.5069], ["O", 0.0075, 0.2271, 0.7362], ["O", 0.6121, 0.1484, 0.5351], ["Mg", 0.0602, 0.6339, 0.7696], ["O", 0.3804, 0.7658, 0.7993], ["O", 0.0349, 0.8972, 0.3655], ["Mg", 0.8961, 0.2722, 0.3097], ["Mg", 0.398, 0.6115, 0.7959], ["O", 0.5669, 0.0485, 0.3357], ["O", 0.816, 0.9307, 0.6057], ["Al", 0.4159, 0.469, 0.3657], ["O", 0.1406, 0.6691, 0.8395], ["O", 0.4991, 0.4448, 0.8721], ["O", 0.6938, 0.9032, 0.3565], ["Mg", 0.2052, 0.0522, 0.5123], ["Mg", 0.0029, 0.0326, 0.5772], ["O", 0.345, 0.1311, 0.754], ["O", 0.8726, 0.9602, 0.44], ["Al", 0.7402, 0.8725, 0.4761], ["O", 0.5237, 0.0532, 0.7432], ["Mg", 0.1758, 0.9139, 0.6011], ["O", 0.8727, 0.0019, 0.8148], ["Al", 0.7448, 0.0328, 0.8164], ["O", 0.5946, 0.6779, 0.7256], ["O", 0.4636, 0.0083, 0.2354], ["O", 0.8758, 0.5453, 0.7703], ["Al", 0.7365, 0.3725, 0.2971], ["O", 0.4411, 0.308, 0.6443], ["Mg", 0.3762, 0.8388, 0.6353], ["O", 0.0732, 0.4728, 0.7649], ["O", 0.0518, 0.9101, 0.5453], ["O", 0.5596, 0.7338, 0.566], ["O", 0.3047, 0.9233, 0.6734], ["Mg", 0.3871, 0.8909, 0.4451], ["O", 0.3226, 0.5607, 0.7253], ["Mg", 0.1999, 0.9767, 0.788], ["Al", 0.6185, 0.6169, 0.868], ["O", 0.7137, 0.6491, 0.6125], ["Mg", 0.8382, 0.3765, 0.4158], ["O", 0.453, 0.1582, 0.3826], ["O", 0.9567, 0.7206, 0.8463], ["O", 0.2603, 0.398, 0.3487], ["O", 0.7478, 0.1534, 0.2651], ["O", 0.5419, 0.686, 0.8419], ["O", 0.2135, 0.7886, 0.4147], ["Al", 0.1725, 0.5331, 0.712], ["Mg", 0.9898, 0.8829, 0.7159], ["Mg", 0.4056, 0.5603, 0.5802], ["Al", 0.8563, 0.0416, 0.6555], ["O", 0.9173, 0.4528, 0.4832], ["Mg", 0.8082, 0.9199, 0.8882], ["Mg", 0.8978, 0.3404, 0.6535], ["O", 0.9762, 0.9556, 0.9082], ["O", 0.8438, 0.1876, 0.4622], ["O", 0.0574, 0.8419, 0.6563], ["O", 0.1632, 0.6278, 0.3259], ["Mg", 0.6122, 0.3075, 0.5109], ["O", 0.7671, 0.726, 0.3612], ["O", 0.2447, 0.1533, 0.3187], ["Mg", 0.4685, 0.1175, 0.7978], ["Al", 0.258, 0.7133, 0.5416], ["Al", 0.586, 0.1102, 0.2747], ["O", 0.7891, 0.1707, 0.7847], ["Mg", 0.1563, 0.416, 0.3981], ["O", 0.2368, 0.2214, 0.8333], ["O", 0.2663, 0.6038, 0.5851], ["Al", 0.0079, 0.5162, 0.3362], ["Al", 0.9379, 0.3099, 0.771], ["Mg", 0.963, 0.1409, 0.4308], ["Al", 0.3751, 0.1422, 0.4388], ["O", 0.4674, 0.7943, 0.6804], ["O", 0.9714, 0.465, 0.5958], ["O", 0.0918, 0.409, 0.6637], ["Al", 0.7136, 0.5449, 0.5653], ["O", 0.5045, 0.4063, 0.3402], ["Al", 0.6386, 0.7474, 0.3776], ["O", 0.7478, 0.7347, 0.901], ["Mg", 0.5324, 0.835, 0.8521], ["O", 0.2744, 0.8405, 0.5754], ["O", 0.7335, 0.2906, 0.3538], ["O", 0.1514, 0.6604, 0.6971], ["O", 0.5148, 0.9428, 0.5884], ["O", 0.989, 0.3794, 0.372], ["O", 0.4346, 0.2696, 0.4809], ["Mg", 0.1362, 0.8876, 0.4237], ["O", 0.7416, 0.5193, 0.2836], ["Mg", 0.1541, 0.2492, 0.3114], ["Mg", 0.4302, 0.2343, 0.3192], ["Mg", 0.7257, 0.8288, 0.7565], ["Al", 0.2711, 0.2198, 0.7674], ["Al", 0.1367, 0.063, 0.3653], ["Mg", 0.3074, 0.2401, 0.587], ["Al", 0.5408, 0.8571, 0.5422], ["O", 0.6814, 0.4506, 0.694], ["Mg", 0.6395, 0.5698, 0.3208], ["O", 0.2407, 0.3394, 0.6236], ["O", 0.4207, 0.3867, 0.7812], ["Al", 0.9698, 0.0761, 0.7615], ["O", 0.0867, 0.3596, 0.5494], ["Mg", 0.9106, 0.714, 0.3849], ["O", 0.9817, 0.7547, 0.4557], ["O", 0.1084, 0.3005, 0.4572], ["Mg", 0.6455, 0.1125, 0.6056], ["Al", 0.5977, 0.3385, 0.6446], ["O", 0.3463, 0.0111, 0.4786], ["O", 0.2081, 0.0752, 0.428], ["Al", 0.1198, 0.4655, 0.598], ["O", 0.834, 0.7463, 0.7456], ["Al", 0.8458, 0.6582, 0.7951], ["Al", 0.7174, 0.7786, 0.5822], ["O", 0.6193, 0.3201, 0.79], ["Mg", 0.8802, 0.9292, 0.3668], ["Al", 0.7492, 0.4097, 0.7455], ["O", 0.4286, 0.4942, 0.4331], ["O", 0.6906, 0.9807, 0.8785], ["O", 0.9002, 0.4322, 0.2858], ["Al", 0.1166, 0.2692, 0.6745], ["O", 0.2459, 0.2903, 0.7134], ["Al", 0.4655, 0.6554, 0.6914], ["O", 0.427, 0.7989, 0.3856], ["O", 0.151, 0.1665, 0.5378], ["O", 0.6751, 0.3931, 0.5855], ["O", 0.3484, 0.4169, 0.5297], ["O", 0.9375, 0.5681, 0.383], ["Al", 0.2922, 0.806, 0.8402], ["Mg", 0.4184, 0.6568, 0.4439], ["O", 0.306, 0.083, 0.5763], ["Al", 0.5738, 0.9341, 0.3721], ["Al", 0.1823, 0.3141, 0.5169], ["O", 0.6676, 0.2547, 0.4477], ["O", 0.2799, 0.4811, 0.8425], ["Mg", 0.9787, 0.335, 0.492], ["H", 0.4091, 0.9217, 0.2441], ["H", 0.824, 0.5753, 0.27], ["H", 0.7767, 0.1347, 0.2341], ["H", 0.0697, 0.3415, 0.2488], ["H", 0.0275, 0.7007, 0.8476], ["H", 0.4026, 0.8859, 0.9184], ["H", 0.0471, 0.0259, 0.8922], ["H", 0.9124, 0.2849, 0.8637]]}, "definitions": "The barrier for holes is the channel's valence edge less the insulator's, and that for electrons is the insulator's conduction edge less the channel's. By our own rule, the glass's valence edge passes over one filled level for every 20 anions, which in oxides usually puts it 0.2 to 0.7 eV under the highest, and with nitrogen can put it further. Its conduction edge passes over up to as many empty levels that are spread over fewer than ten atoms.", "run_times": ["r²SCAN and HSE06 on the channel in our DFT code, 2 runs (3 to 12 atoms): 17 to 235 s each on 16 vCPUs (AMD EPYC, Intel Xeon).", "melt, quench and vibrations of the glass with PET-MAD, 6 runs (126 atoms): 1,269 to 2,663 s each on 4 vCPUs (AMD EPYC, Intel Xeon).", "r²SCAN relaxation of the glass in our DFT code, 6 runs (126 atoms): 90 to 244 s each on 16 vCPUs (AMD EPYC, Intel Xeon).", "levels of the glass in our DFT code, once with HSE06 and twice with dielectric-dependent PBE0, 6 runs (126 atoms): 185 to 324 s each on 16 vCPUs (AMD EPYC).", "melt and quench of the film with PET-MAD, 16 runs (183 atoms): 3,259 to 4,164 s each on 4 vCPUs (AMD EPYC).", "relaxation of the sheet on the film with PET-MAD and D3, 16 runs (219 atoms): 639 to 955 s each on 4 vCPUs (AMD EPYC).", "r²SCAN+rVV10 relaxation of the stack in our DFT code, 16 runs (219 atoms): 109 to 239 s each on 16 vCPUs (AMD EPYC, Intel Xeon)."]}